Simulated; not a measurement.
{"formula": "WCl6", "space_group": "R-3", "property": "relaxed structure and ground state", "method": {"name": "RPBE", "program": "dft", "in_general": "The crystal is relaxed with density functional theory in a plane-wave PAW code, using RPBE, a GGA functional, with spin. DFT starts from a learned potential's guess (PET-MAD or PET-OMat) where that lies near the starting structure, and from the starting structure too where the guess goes far. A few collinear magnetic orders are tried wherever a moment survives, and the relaxation keeps the starting symmetry unless such an order lowers it. All this is at 0 K, for perfectly ordered crystals, without zero-point energy, spin–orbit coupling, a Hubbard U or long-range dispersion forces."}, "caution": "Some of these results are doubtful; see the notes after them.", "values": {"volume_Å3_per_atom": 44.75, "density_g_per_cm3": 2.1, "formation_energy_eV_per_atom": -0.894, "band_gap_eV": 2.01, "least_direct_gap_eV": 2.01, "magnetic_order": "none"}, "structure": {"cell": {"a": 7.509, "c": 19.245}, "sites": [["W", "3a", 0, 0, 0], ["Cl", "18f", 0.0422, 0.2705, 0.0695]], "relaxed_in": "RPBE", "starting_structure": "a measured one from the Crystallography Open Database", "before_relaxation": {"space_group": "R-3", "cell": {"a": 6.088, "c": 16.68}, "sites": [["W", "3a", 0, 0, 0], ["Cl", "18f", 0, 0.295, 0.08]]}}, "measured": ["Measured at an unlisted temperature: a = 6.088 Å and c = 16.680 Å (Recueil des Travaux Chimiques des Pays-Bas et de la Belgique 62, 197, 1943; COD 1537510). Cells that old were often given in kX units, and so may be 0.2% too short. The relaxed volume is 75.5% larger. In the measured cell, the relaxed fractional coordinates put the farthest atom 0.40 Å from its measured place. One W atom's 6 nearest Cl in the measured crystal lie at a mean of 2.24 Å, and in the relaxed one the same atoms lie at a mean of 2.32 Å. Either the calculation or the measurement may be at fault, since published coordinates are often much less sure than the cell."], "notes_on_the_results": {"notes": ["Relaxed WCl₆: space group R-3, 7 atoms in the primitive cell, 44.75 Å³ per atom, 2.10 g/cm³", "Neighbours: W has 6 Cl at 2.32 Å [WCl₆ octahedron]. Cl has 1 W at 2.32 Å.", "The strongest bonds, judged by their lengths, form separate WCl₆ groups, and the shortest contact between those is Cl–Cl at 4.59 Å.", "DFT ends in this structure from a learned potential's guess, which lay near the starting structure.", "Formation energy: −0.894 eV per atom, from bcc W (space group Im-3m) and Cl₂ molecules.", "Magnetism: no moments survive from a start with parallel spins.", "Band gap (RPBE): 2.01 eV, direct, at the zone-boundary point k = (0, 0.5, 1). The conduction bands are as low at Γ, to within 0.01 eV. Here k is in the reciprocal axes of the conventional cell."], "on_the_method": {"caveats": ["Its layers, chains or molecules are all but unbound in this functional, so its volume probably depends on where the relaxation stopped."]}}, "run_times": {"this_calculation": ["RPBE single point (7 atoms, 4×4×4 k-mesh, spin-polarised): 4 s on 4 vCPUs (AMD EPYC).", "RPBE relaxation, 3 runs (7 atoms): from 4 s (3×3×3 k-mesh, 2 steps) to 15 s (4×4×4 k-mesh, 16 steps) on 4 vCPUs (AMD EPYC), summing to 25 s.", "RPBE single point with band energies, 2 runs (7 atoms, 3×3×3 k-mesh): 3 s (bands at 11 k-points) and 6 s (bands at 41 k-points) on 4 vCPUs (AMD EPYC).", "Together these used 2.5 vCPU-minutes."]}}